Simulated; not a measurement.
{"formula": "YCrS3", "space_group": "Pnma", "property": "electric field gradients and quadrupole couplings", "method": {"name": "r²SCAN", "program": "dft", "known_error": "In our tests on 74 crystals, none a known magnet or with a U, 83 quadrupole couplings lay typically 10% from the measured ones, but small ones can be far off, and in four salts with nearly degenerate d orbitals Fe's Mössbauer splittings were mostly 1.6 to 3 times too large."}, "notes": ["The gradients are for atoms at rest. Vzz is the tensor's principal value of largest size. A coupling is the size of eQVzz/h, for the isotope's tabulated quadrupole moment Q (Stone, IAEA, INDC(NDS)-0833, 2021). A site's number counts its element's sites in the structure's order.", "The gradients are those of the magnetic state, whose order, uneven filling of the orbitals or slight distortion can give a site a gradient or an asymmetry that the structure's symmetry forbids. Where it makes a site's atoms differ, the largest is given. An NQR line leaves out the hyperfine field of that order, which would split it.", "The remaining notes are on the crystal's structure and ground state.", "r²SCAN can choose the wrong magnetic order, or give one to a crystal that really has none."], "caution": "The crystal's structure or ground state is in some doubt; see the notes after the results.", "values": {"sites": {"Y": {"Vzz_1e21_V_per_m2": -5.89, "asymmetry": 0.34}, "Cr": {"Vzz_1e21_V_per_m2": 2.18, "asymmetry": 0.42, "isotope": "53Cr", "quadrupole_coupling_size_MHz": 7.92, "highest_NQR_line_MHz": 4.07}, "S1": {"Vzz_1e21_V_per_m2": 6.03, "asymmetry": 0.73, "Vzz_axis": "along b", "isotope": "33S", "quadrupole_coupling_size_MHz": 10.1, "highest_NQR_line_MHz": 5.49}, "S2": {"Vzz_1e21_V_per_m2": 6.41, "asymmetry": 0.1, "Vzz_axis": "at 24° to its shortest bond (to Cr)", "isotope": "33S", "quadrupole_coupling_size_MHz": 10.8, "highest_NQR_line_MHz": 5.38}}}, "structure": {"cell": {"a": 6.785, "b": 9.063, "c": 6.201}, "sites": [["Y", "4c", 0.1023, 0.25, 0.4594], ["Cr", "4a", 0, 0, 0], ["S", "4c", 0.4679, 0.25, 0.6268], ["S", "8d", 0.1876, 0.5582, 0.6778]], "relaxed_in": "r²SCAN", "starting_structure": "a calculated one from the Alexandria database"}, "ground_state": {"method": "r²SCAN", "program": "dft", "energy_above_hull_meV_per_atom": 19, "magnetic_order": "ferromagnetic", "kind_of_order_is_decided_in_this_method": false}, "notes_on_the_results": {"notes": ["By Löwdin's projections, S1's p orbital along the axis of Vzz holds 1.51 electrons, and the two across it 1.63 each on average; S2's p orbital along the axis of Vzz holds 1.51 electrons, and the two across it 1.64 each on average. These counts move charge from anions to cations, so they compare only between sites with like neighbours, and to about 0.03 electron. In our tests an imbalance of under 0.2 electron followed the gradient poorly.", "The remaining notes are on the crystal's structure and ground state.", "The magnetic order is undecided, since the lowest states are too close to rank with confidence.", "The gap depends on the order: in r²SCAN and on the same k-points, another state, with opposed spins and no net moment, has a gap that is 0.23 eV wider.", "Without a U, the gap in r²SCAN of a compound with moments on an open d shell can be several times too narrow."]}, "run_times": {"this_property": ["r²SCAN single point with electric field gradients (20 atoms, 96 k-points, spin-polarised): 27 s on 16 vCPUs (AMD EPYC).", "r²SCAN single point (20 atoms, 96 k-points, spin-polarised): 28 s on 16 vCPUs (AMD EPYC).", "Together these used 15 vCPU-minutes."]}}